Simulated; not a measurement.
{"formula": "CdZnTe2", "space_group": "P-4m2", "property": "point defect", "of": {"defect": "N on Te's site"}, "method": {"name": "HSE06 supercell at one k-point, with the atoms held where r²SCAN+rVV10 left them after a search in PBEsol, and corrected for its size", "program": "VASP 6.6.1, with our DFT code for the band gap and the permittivities, and pydefect 0.10.1 for the correction", "known_error": "Only two deep acceptors' levels were checked, which were 0.06 and 0.13 eV deeper than measured."}, "notes": ["Charges from +1 to −1 were calculated, in a supercell of 48 atoms whose images lie 11.8 Å apart. There, at one mean-value k-point, away from Γ, VASP relaxed eight defect structures with PBEsol, and then, with r²SCAN+rVV10, the best at each charge that the defect held. A relaxation stops, often at its first step in the second functional, once it is predicted to gain under 4 meV more in the first or 8 meV in the second, and that gain is counted. One that runs out of steps may have up to 50 meV left. The size correction (after Kumagai and Oba) uses a static permittivity of 10.4 to 10.6 by axis.", "Only the nearest neighbours are listed, so longer bonds may be left out.", "A shallow level's depth isn't the hybrid's own, since the model takes its mass and permittivity from the study in r²SCAN.", "The remaining notes are on the crystal's structure and ground state.", "The gap in r²SCAN+rVV10 is typically 20 to 30% too narrow, by our tests.", "With spin–orbit coupling a gap in r²SCAN+rVV10 is usually too narrow, so it needn't be nearer the real one than the gap without."], "structure": {"cell": {"a": 4.436, "c": 6.346}, "sites": [["Cd", "1a", 0, 0, 0], ["Zn", "1c", 0.5, 0.5, 0.5], ["Te", "2g", 0, 0.5, 0.2705]], "relaxed_in": "r²SCAN+rVV10", "starting_structure": "an ordered model of a disordered alloy, made by putting other elements into a structure from the Materials Project or the Crystallography Open Database and relaxing it with the learned potential PET-OMat"}, "values": {"host_band_gap_eV": 1.82, "stable_charges": [0, -1], "transition_levels": [{"charges": "0/-1", "above_valence_band_eV": 0.06, "below_conduction_band_eV": 1.76, "kind": "shallow acceptor"}]}, "ground_state": {"method": "r²SCAN+rVV10", "program": "our DFT code", "energy_above_hull_meV_per_atom": 12, "magnetic_order": "none"}, "notes_on_the_results": {"notes": ["VASP then ran HSE06 on three of the defect's structures and on the perfect cell, with the atoms held. Those are the states that were stable in r²SCAN or might become so, and the hybrid hasn't tested any other charge. The valence-band top is the perfect cell's highest level, moved by r²SCAN's step from its k-point to the true top, and the gap of 1.8 eV is HSE06's by our DFT code. These values leave out spin–orbit coupling, which narrows the ground state's gap by 0.27 eV.", "As the Fermi level rises through the gap, the defect's charge goes from 0 to −1. (0/−1) is shallow: no deeper state of its hole was found, and a hydrogen-like model with a calculated band mass of 0.51 free-electron masses binds it by roughly 0.063 eV. No positive state was found to be stable in the gap.", "Counting from the valence-band top, the study from r²SCAN+rVV10's energies, in the same gap, has (0/−1) shallow, about 0.063 eV from the valence-band top by a hydrogen-like model.", "At a charge of −1, it has 2 Zn at 1.96 Å and 2 Cd at 2.22 Å, where Te had 2 Zn at 2.65 Å and 2 Cd at 2.80 Å.", "These further numbers aren't settled. Another state at a charge of 0 isn't counted, since some of the charge is in a band. If it is counted, then by HSE06's own states, at 0 and −1, (0/−1) lies 0.09 eV inside the valence band. The energy of so spread a hole depends on the cell. At its one k-point, the perfect crystal's highest filled level lies 0.36 eV below the valence-band top, and the hole gains up to 0.09 eV by exchange with itself.", "The remaining notes are on the crystal's structure and ground state.", "Another structure of this formula, one from the Materials Project in space group I-42d, lies 8 meV per atom below the crystal."]}, "run_times": {"this_property": ["Our DFT code, r²SCAN single point, 2 runs (4 atoms): 5 s (72 k-points) and 7 s (294 k-points) on 4 vCPUs (AMD EPYC).", "Our DFT code, r²SCAN single point with band energies, 3 runs (4 atoms): from 4 s (72 k-points, bands at 13 k-points) to 10 s (72 k-points, bands at 66 k-points) on 4 vCPUs (AMD EPYC), summing to 18 s.", "Our DFT code, HSE06 single point with band energies (4 atoms, 108 k-points, bands at 2 k-points): 22 s on 16 vCPUs (Intel Xeon).", "Our DFT code, r²SCAN DFPT Γ-point phonons, permittivity and Born charges with their ground state (4 atoms, 245 k-points, 700-point k-mesh for the density and further k-points of its own for the field's response): 1.8 min on 4 vCPUs (Intel Xeon Platinum 8375C).", "pydefect, finite-size charge corrections, 10 runs: 1 to 3 s each on 4 vCPUs, summing to 18 s.", "Its runs, timed or not, include those on the perfect crystal, and the semilocal search for the defect's structures."]}}